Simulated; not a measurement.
{"formula": "Ti2AlC", "space_group": "P6_3/mmc", "property": "the elastic constants, and the bulk, shear and Young's moduli", "method": {"name": "small strains, starting from the crystal as relaxed in vdW-DF-cx", "program": "VASP 6.6.1", "run_in": "vdW-DF-cx", "as_run": ["VASP strained the relaxed crystal, in vdW-DF-cx."], "in_general": "The cell is strained slightly along each independent direction, its atoms are relaxed, and the elastic constants are read from the stresses, in the ground state's own method and magnetic order. The moduli are Hill's means for a dense polycrystal at 0 K. They say how a perfect crystal gives at first, and nothing of when it yields or breaks. Our DFT code, VASP or ABINIT gives the forces and stresses, and our own scripts fit the constants to them. Outside our DFT code they also relax the atoms, and they correct VASP's stress for its cutoff."}, "notes": ["VASP strained the relaxed crystal, in vdW-DF-cx."], "values": {"bulk_modulus_in_GPa": 144, "shear_modulus_in_GPa": 119, "Young's_modulus_in_GPa": 279}, "structure": {"cell": {"a": 3.045, "c": 13.657}, "sites": [["Ti", "4f", "1/3", "2/3", 0.5836], ["Al", "2c", "1/3", "2/3", 0.25], ["C", "2a", 0, 0, 0]], "relaxed_in": "vdW-DF-cx", "starting_structure": "a calculated one from the Materials Project"}, "notes_on_the_results": {"notes": ["Elastic constants in GPa (atoms relaxed under strains of about 2%, x along a and y in the plane of a and b): C₁₁ = 315, C₁₂ = 65.0, C₁₃ = 64.7, C₃₃ = 282, C₄₄ = 115.", "A polycrystal, by Hill's mean: bulk modulus 144 GPa, shear modulus 119 GPa, Young's modulus 279 GPa, Poisson's ratio 0.18."]}, "run_times": {"this_calculation": ["The learned potential PET-OMat, finite-difference Hessian to precondition DFT's relaxation, 4 runs (8 atoms): 5 to 6 s each on 4 vCPUs (AMD EPYC), summing to 21 s.", "VASP, vdW-DF-cx relaxation in a fixed cell for the elastic constants, 4 runs (8 atoms, 2,420 k-points): from 4.8 min (2 steps) to 37 min (3 steps) on 16 vCPUs (AMD EPYC), summing to 71 min.", "Together these used 19 vCPU-hours."]}}